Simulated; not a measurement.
{"formula": "Na3PaTi2S6", "space_group": "C2/m", "property": "magnetic ground state among collinear orders", "method": {"name": "r²SCAN", "program": "dft", "known_error": "On compounds of Ce, Yb and the actinides in our tests, it told rightly whether a magnet has a net moment or is an antiferromagnet in 29 of 41, and gave moments to 30 of 43 that have no magnetic order. Its competing phases and elements may have used any of our builds. Put on one zero, their energies agreed within 0.13 meV per atom in nine of ten, but about one magnetic run in fifty ended in another state."}, "notes": ["The moments are spins alone, and a site's is that within a sphere whose radius is about 0.4 of its atom's shortest bond.", "The values with spin–orbit coupling rest on a further run, with no atom moved and the spins started along c. All the others leave it out.", "Few compounds of Pa have been made, so a missing competing phase is likelier than usual.", "A partly filled 5f shell has several states in r²SCAN, and a calculation can end in one that is up to 0.1 eV per atom above the lowest, with another gap and another ranking of the magnetic orders.", "The moments on protactinium are the spins alone, without the orbital moment, which opposes the spin and is usually as large or larger. The real moments on protactinium, and their order, may be quite different, or they may vanish.", "r²SCAN puts the filled 5f levels of protactinium too high and the empty ones too low, so the real gap may be much wider than r²SCAN's."], "caution": "Some of these results are doubtful; see the notes after them.", "values": {"magnetic_order": "antiferromagnetic", "kind_of_order_is_decided_in_this_method": true, "net_moment_μB_per_formula_unit": 0.0, "site_moments_μB": {"Pa": [0.44, -0.44], "Ti": [1.11, -1.11]}, "with_spin_orbit": {"sizes_of_spin_moments_μB": {"Pa": 0.38, "Ti": 1.11}}, "without_it_on_the_same_k_points": {"sizes_of_spin_moments_μB": {"Pa": 0.44, "Ti": 1.11}}, "list_of_orders": [{"order": "spins opposed in none of the Ti–Ti pairs at 3.60 Å, none at 3.98 Å, all at 6.96 Å and all of the Pa–Pa pairs at 7.02 Å (0.6 μB on Pa)", "energy_meV_per_magnetic_atom": -3.0}, {"order": "parallel spins (0.7 μB on Pa)", "energy_meV_per_magnetic_atom": 0}, {"order": "the ground state's order (spins opposed in half of the Ti–Ti pairs at 3.60 Å, all at 3.98 Å, half at 6.96 Å and all of the Pa–Pa pairs at 7.02 Å)", "energy_meV_per_magnetic_atom": 9.7}, {"order": "spins opposed in all of the Ti–Ti pairs at 3.60 Å, none at 3.98 Å, none at 6.96 Å and all of the Pa–Pa pairs at 7.02 Å (0.2 μB on Pa)", "energy_meV_per_magnetic_atom": 44}]}, "structure": {"cell": {"a": 6.474, "b": 11.195, "c": 6.998, "beta": 107.85}, "sites": [["Na", "2a", 0, 0, 0], ["Na", "4g", 0, 0.3356, 0], ["Pa", "2d", 0, 0.5, 0.5], ["Ti", "4h", 0, 0.17, 0.5], ["S", "4i", 0.2262, 0, 0.7191], ["S", "8j", 0.2517, 0.1736, 0.2796]], "relaxed_in": "r²SCAN", "starting_structure": "a calculated one from the Alexandria database"}, "ground_state": {"method": "r²SCAN", "program": "dft", "energy_above_hull_meV_per_atom": 19}, "notes_on_the_results": {"notes": ["By their coarse meshes of k-points, the list's energies can be several meV off.", "Spins are opposed in half of the Ti–Ti pairs at 3.70 Å and in all at 3.81 Å. The spins form (1 1 −1) layers 1.7 to 3.2 Å apart, two up and two down.", "This is the lowest state found from 17 collinear starts. The list's distances and energies, per Ti, are from rougher runs with fewer k-points, on the structure relaxed from parallel spins. With the two compared states relaxed and with the full k-points, this state lies 11.0 meV per Ti below parallel spins. The order that is lowest in the list ends 8.0 meV per Ti above this one. The list leaves out further states, from +10.2 up. In the list, the state at 0 is a metal.", "In its magnetic order, a distortion strains the crystal by up to 0.3% and shifts atoms by up to 0.06 Å, which is averaged out in the structure that is given. Before that averaging, Ti has 6 S at 2.52 to 2.61 Å."]}}